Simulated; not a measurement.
{"formula": "Cu2MgGaS4", "space_group": "I-42m", "property": "magnetic moments under pressure", "method": {"name": "r²SCAN, from cells of slightly less and more volume with the shape and atoms relaxed, at 0 K", "program": "dft", "known_error": "In our tests of r²SCAN on three strongly magnetic metals, the net moment's fall with pressure was within 12% of the measured one in two of them, but three times too small in YFe₂, and in 29 crystals whose d ln m/d ln V was 1 or more, another meta-GGA found no magnetic order in half, and typically differed by a factor of two in the rest."}, "caution": "The crystal's structure or ground state is in some doubt; see the notes after the results.", "values": {"log_moment_slope_with_log_volume": 5.71, "hydrostatic_bulk_modulus_GPa": 76.8}, "structure": {"cell": {"a": 5.381, "c": 10.672}, "sites": [["Cu", "4d", 0, 0.5, 0.25], ["Mg", "2a", 0, 0, 0], ["Ga", "2b", 0, 0, 0.5], ["S", "8i", 0.2379, 0.2379, 0.3692]], "relaxed_in": "r²SCAN", "starting_structure": "a calculated one from the Alexandria database"}, "ground_state": {"method": "r²SCAN", "program": "dft", "energy_above_hull_meV_per_atom": 46, "magnetic_order": "ferromagnetic", "kind_of_order_is_decided_in_this_method": false}, "notes_on_the_results": {"notes": ["With 2% less and more volume (steps of 0.02 in ln V), and the shape and atoms relaxed, in the same magnetic order, the pressure changes by +1.60 and −1.47 GPa, which is a bulk modulus of 76.8 GPa. Each 1% of volume changes a by 0.31% and c by 0.37%.", "The integral of the spin density's size, which is 0.08 μB per atom, changes by −11.22% when squeezed and by +11.63% when stretched, so d ln m/d ln V is 5.71. The net moment changes by −0.069 and +0.072 μB per formula unit.", "The remaining notes are on the crystal's structure and ground state.", "The magnetic order is undecided, since the lowest states are too close to rank with confidence. DFT often gives a metal weak moments that the real one lacks, so this one's may not be real."]}, "run_times": {"this_property": ["r²SCAN relaxation in a fixed cell, 7 runs (8 atoms, 600 k-points, spin-polarised): from 20 s (1 step) to 41 s (2 steps) on 16 vCPUs (Intel Xeon), summing to 3.4 min."]}}